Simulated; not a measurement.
{"formula": "C12H14N2O3S", "space_group": "P-1", "property": "band gap under pressure", "method": {"name": "r²SCAN+rVV10, from cells of slightly less and more volume with the shape and atoms relaxed, at 0 K", "program": "dft", "known_error": "In our tests of r²SCAN on nine mostly stiff crystals without moments, the gap's dE/d ln V was on average 1.0 eV from the measured one and its dE/dP 7 meV per GPa, though a soft crystal's error per GPa can be many times that."}, "notes": ["Its molecules, chains or layers are only weakly bound to one another, so the modulus, and any slope per GPa, is rough.", "The remaining notes are on the crystal's structure and ground state.", "In a crystal of molecules, the gap in r²SCAN+rVV10 was typically 35 to 45% narrower than by G₀W₀ in our tests."], "structure": {"cell": {"a": 8.128, "b": 8.399, "c": 8.774, "alpha": 81.65, "beta": 84.99, "gamma": 81.73}, "sites": [["C", "2i", 0.0142, 0.1886, 0.0675], ["C", "2i", 0.0373, 0.7954, 0.448], ["C", "2i", 0.1379, 0.2927, 0.1024], ["C", "2i", 0.1885, 0.8527, 0.4892], ["C", "2i", 0.2074, 0.6959, 0.4187], ["C", "2i", 0.2429, 0.4643, 0.6529], ["C", "2i", 0.2581, 0.5324, 0.4998], ["C", "2i", 0.2733, 0.6899, 0.257], ["C", "2i", 0.3098, 0.3024, 0.6922], ["C", "2i", 0.3404, 0.4394, 0.3891], ["C", "2i", 0.3882, 0.2106, 0.5799], ["C", "2i", 0.405, 0.2778, 0.4253], ["H", "2i", 0.0221, 0.1443, 0.6545], ["H", "2i", 0.0111, 0.0801, 0.1521], ["H", "2i", 0.0441, 0.2615, 0.4627], ["H", "2i", 0.0404, 0.1523, 0.9525], ["H", "2i", 0.1082, 0.3322, 0.2158], ["H", "2i", 0.1416, 0.4004, 0.0166], ["H", "2i", 0.1843, 0.5357, 0.7412], ["H", "2i", 0.2159, 0.8387, 0.6095], ["H", "2i", 0.2341, 0.9543, 0.4153], ["H", "2i", 0.2616, 0.2221, 0.1019], ["H", "2i", 0.3021, 0.2461, 0.8112], ["H", "2i", 0.4101, 0.5008, 0.1494], ["H", "2i", 0.4374, 0.0849, 0.6148], ["H", "2i", 0.4677, 0.2087, 0.3369], ["O", "2i", 0.1507, 0.7148, 0.9264], ["O", "2i", 0.2999, 0.9541, 0.8853], ["O", "2i", 0.4438, 0.6762, 0.9483], ["N", "2i", 0.2564, 0.8179, 0.1507], ["N", "2i", 0.3454, 0.5371, 0.2456], ["S", "2i", 0.3015, 0.7961, 0.9732]], "relaxed_in": "r²SCAN+rVV10", "starting_structure": "a measured one from the Crystallography Open Database"}, "values": {"gap_slope_with_pressure_meV_per_GPa": -89.8, "gap_slope_with_log_volume_eV": 1.11, "least_direct_gap_slope_with_log_volume_eV": 1.15, "hydrostatic_bulk_modulus_GPa": 12.4}, "ground_state": {"method": "r²SCAN+rVV10", "program": "dft", "energy_above_hull_meV_per_atom": 225, "band_gap_eV": 3.43, "magnetic_order": "none"}, "notes_on_the_results": {"notes": ["With 2% less and more volume (steps of 0.02 in ln V), and the shape and atoms relaxed, the pressure changes by +0.27 and −0.22 GPa, which is a bulk modulus of 12.4 GPa. Each 1% of volume changes a by 0.39%, b by 0.36% and c by 0.37%, and the angles too.", "The r²SCAN+rVV10 gap changes by −22 meV when squeezed and by +23 meV when stretched, so dE/d ln V is 1.11 eV and dE/dP is −89.8 meV per GPa.", "The least direct gap changes by −23 meV when squeezed and by +23 meV when stretched, so its dE/d ln V is 1.15 eV and its dE/dP is −92.9 meV per GPa.", "The remaining notes are on the crystal's structure and ground state.", "Its volume ends 7% smaller than in the measured structure from which it began. The calculation leaves out thermal and zero-point expansion."]}, "run_times": {"this_property": ["r²SCAN+rVV10 relaxation in a fixed cell, 11 runs (64 atoms, 80 k-points): from 18 s (1 step) to 3.4 min (12 steps) on 16 vCPUs, summing to 23 min.", "r²SCAN+rVV10 single point with band energies, 3 runs (64 atoms, 3×3×3 k-mesh, bands at 59 k-points): 33 to 40 s each on 16 vCPUs (Intel Xeon), summing to 1.8 min.", "Together these used 6.6 vCPU-hours."]}}